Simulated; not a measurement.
{"formula": "Pd8ZnSi2", "space_group": "C2/m", "property": "relaxed structure and formation energy", "method": {"name": "r²SCAN", "program": "dft", "known_error": "On alloys and other crystals with few anions or none in our tests, it missed measured formation enthalpies by 0.05 eV per atom and volumes by 1.5% on average. Its competing phases and elements may have used any of our builds. Put on one zero, their energies agreed within 0.13 meV per atom in nine of ten, but about one magnetic run in fifty ended in another state."}, "notes": ["A learned potential took the relaxation's first steps, and DFT finished it. No distortion of lower symmetry was looked for, except any that an order of spins or orbitals brings, so the crystal may be unstable against one.", "The hull is built from a list of measured and predicted phases of these elements, in the same method. Most of those were relaxed by a learned potential and then loosely by DFT, which in a few left the potential's cell as it was.", "In our tests the cohesive energies of 22 transition metals missed by 0.4 eV per atom on average, and a compound carries its elements' errors in proportion.", "The states at the Fermi level are averaged over about 0.1 eV.", "A label such as Pd1 counts that element's sites, in the structure's order.", "The formation energy is relative to fcc Pd (ferromagnetic in r²SCAN, unlike the real metal; the moments lower that metal by about 10 meV per Pd atom), hcp Zn and diamond Si.", "Our list of phases has no other structure of this formula, so none was compared."], "values": {"formation_energy_eV_per_atom": -0.527, "energy_above_hull_meV_per_atom": 46, "cohesive_energy_eV_per_atom": 4.49, "band_gap_eV": 0.0, "states_at_fermi_level_per_eV_per_atom": 0.37, "unenhanced_sommerfeld_coefficient_mJ_per_K2_per_mol_of_atoms": 0.88, "density_g_per_cm3": 10.07, "volume_Å3_per_atom": 14.58, "magnetic_order": "none", "dimensions_of_bonding": 3, "is_polar": false, "nearest_neighbours_Å": {"Pd–Si": 2.36, "Pd–Zn": 2.54}, "neighbours": {"Pd1": "2 Si at 2.47 Å, 1 Zn at 2.70 Å and 9 Pd at 2.74 to 2.97 Å", "Pd2": "3 Si (1 at 2.38 and 2 at 2.56 Å), 1 Zn at 2.62 Å and 8 Pd at 2.76 to 2.85 Å [distorted cuboctahedron]", "Pd3": "3 Si (1 at 2.37 and 2 at 2.63 Å) and 8 Pd at 2.80 to 2.99 Å", "Pd4": "1 Si at 2.36 Å, 2 Zn at 2.54 Å and 7 Pd at 2.74 to 2.98 Å", "Zn": "8 Pd (4 at 2.54, 2 at 2.62 and 2 at 2.70 Å) [distorted cube]", "Si": "9 Pd at 2.36 to 2.63 Å"}, "shortest_distances_of_other_pairs_Å": {"Zn–Zn": 3.93, "Si–Si": 3.93}, "lowest_mixture_of_other_formulas": [{"formula": "Pd3Si", "space_group": "Pnma", "share_of_atoms": 0.727, "formation_energy_eV_per_atom": -0.608, "structure_is_from": "the Materials Project"}, {"formula": "Pd2Zn", "space_group": "Pnma", "share_of_atoms": 0.273, "formation_energy_eV_per_atom": -0.48, "structure_is_from": "the Materials Project"}], "energy_above_that_mixture_meV_per_atom": 46}, "structure": {"cell": {"a": 14.501, "b": 3.932, "c": 5.963, "beta": 109.39}, "sites": [["Pd", "4i", 0.0951, 0, 0.4732], ["Pd", "4i", 0.1752, 0, 0.9631], ["Pd", "4i", 0.3017, 0, 0.6886], ["Pd", "4i", 0.4687, 0, 0.2357], ["Zn", "2a", 0, 0, 0], ["Si", "4i", 0.3176, 0, 0.3061]], "relaxed_in": "r²SCAN", "before_relaxation": {"source": "a calculated one from the Alexandria database", "space_group": "C2/m", "cell": {"a": 14.557, "b": 3.964, "c": 6.042, "beta": 109.17}, "sites": [["Pd", "4i", 0.0954, 0, 0.4753], ["Pd", "4i", 0.1753, 0, 0.9623], ["Pd", "4i", 0.3039, 0, 0.6918], ["Pd", "4i", 0.4684, 0, 0.2379], ["Zn", "2a", 0, 0, 0], ["Si", "4i", 0.3158, 0, 0.3062]]}}, "notes_on_the_results": {"notes": ["No lower state came from starting with parallel spins."]}, "run_times": {"relaxation_and_ground_state": ["The learned potential PET-MAD, first guess at the structure, which DFT may not use (11 atoms): 18 s on 4 vCPUs (AMD EPYC).", "r²SCAN single point, 2 runs (11 atoms): 13 s (200 k-points, light settings) and 14 s (72 k-points, spin-polarised) on 4 vCPUs (AMD EPYC).", "r²SCAN single point, 3 runs (11 atoms): from 8 s (200 k-points, spin-polarised, light settings) to 13 s (588 k-points) on 16 vCPUs, summing to 30 s.", "r²SCAN relaxation, 2 runs (11 atoms): 17 s (240 k-points, 7 steps) and 21 s (588 k-points, 5 steps) on 16 vCPUs (AMD EPYC).", "r²SCAN single point with band energies (11 atoms, 336 k-points, bands at 404 k-points): 19 s on 16 vCPUs (AMD EPYC).", "Together these used 26 vCPU-minutes."]}}